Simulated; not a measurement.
{"film": "amorphous In–Ga–Zn oxide (In:Ga:Zn = 5:1:6)", "defect": "an oxygen vacancy", "method": "Plane-wave PAW DFT in VASP 6.6.1, with the potentials In_d, Ga_d_GW, Zn, O and H, at 450 eV, in a periodic amorphous cell of about 72 metal atoms, made self-consistent at the one k-point (¼, ¼, ¼). Each run begins with a rough one in PBEsol, which in a charged cell gives a BRMIX warning, as it starts from neutral atoms. Every run is a single point at a structure that r²SCAN relaxed in our DFT code, in a cell that a learned potential had quenched. A defect's structure is a minimum from a search about one site. It needn't be the lowest there, nor its charge the stable one. The cell has one defect for about 100 O, and a uniform background cancels any charge. Its O are matched to the perfect film's by the least movement, which also names any vacant site, and a distance from the defect is from the nearest of that site and its H. The O K edge is the absorption of X-rays by one O's 1s electron, in the dipole approximation, as the mean of three polarisations. The cell is made self-consistent, without spin, with a whole 1s electron or half of one taken from that O and from the cell, in the meta-GGA r²SCAN or LAK. With that density held, the empty levels are found at four special k-points. A line's energy is its level, plus the cost in total energy of the whole hole in the same functional, plus one constant for each method, which puts crystalline ZnO's highest peak at 537.6 eV, the median of seven published spectra, which span 1.1 eV. Lines are Gaussians, 1 eV wide at half height, and there are no vibrations or excitations of a second electron. Everything is for 528 to 548 eV. The edge is where the cross-section first reaches 0.25 Mb, the mean energy is weighted by it, and a peak is a maximum that stands out by 3% of the highest. An initial-state shift is the depth of r²SCAN's 1s level with no hole, less the mean in the perfect cell. For that, the levels of the half of the atoms that lie furthest from the defect are aligned with the perfect cell's. The O is the hydroxyl's, or at a vacancy the one within 4 Å whose level the vacancy changes most, up or down. It's compared with the O at the same site of the perfect film. A film's spectrum would be the mean over all its O. The initial-state shifts aren't corrected for the charged defect's periodic images or background. In, Ga and Zn count as bonded to O within 2.65, 2.35 and 2.5 Å, and to H within 2.45, 2.2 and 2.25, and H to O within 1.3.", "film's_making": "The film is modelled by 7 cubic, periodic and stoichiometric cells of 162 atoms, with no surface and no hydrogen of their own. A learned potential cooled each from a melt, at 10 K/ps from 1,900 to 700 K, at no pressure. 1 more of this film's cells was dropped for beginning to crystallise. r²SCAN relaxed the cells to zero pressure, though a cube keeps a shear stress of about 1 GPa, and aged them: it put a vacancy (neutral, and +2) or a proton at each O, or a hydride beside each metal atom, relaxed, undid that and relaxed again, and kept any form that was over 0.04 eV lower with no O–O or metal–metal bond. A wider search can still find lower ones. A sputtered or ALD film isn't made so, and its structure may differ.", "known_errors": "At three sites in r²SCAN with a whole hole, a 3×3×3 mesh in place of the four k-points changed the cross-section by 1% on average, and moved the edge and peaks by at most 0.1 eV, though a faint peak can come or go. No larger cell was tried, and no second code has repeated a spectrum.", "lab_check": "Six measured peaks of crystalline β-Ga₂O₃, In₂O₃ and Mg(OH)₂ were compared with our nearest ones. On the scale that we had fixed beforehand, from the highest peaks of ZnO and MgO, r²SCAN's with a whole hole were 1.0 eV off on average, or 30% of the peaks' spacing, which misses our bar of 15%. That matched different peaks of MgO, so after seeing the spectra we set the scale here on ZnO alone. On it the miss is 0.5 eV (15%) with a whole hole in either functional, which is no fresh test. Half a hole does as well on the oxides, but gives no separate first peak in the hydroxide. The heights weren't checked, and we found no measured spectrum of a film like these or of a defect.", "series": "O K edges: oxygen vacancies in amorphous In–Ga–Zn oxide (In:Ga:Zn = 5:1:6)", "cell": {"name": "cell 1, site 103", "atoms_with_no_defect": "In30 Ga6 Zn36 O90", "side_Å": 12.66, "film's_density_g/cm³": 6.14}, "charge": "+2", "metals_about_the_vacant_site_in_the_perfect_film": "In2Zn", "atoms_within_4_Å_of_the_defect_or_described_below,_by_their_numbers_in_this_cell,_xyz_in_Å": "the vacant site: 0.00 0.00 0.00; Zn 41: -1.43 -1.44 0.69; O 117: -0.24 1.95 -1.33; In 15: 0.81 1.79 1.35; In 29: 0.93 -1.35 -1.82; O 109: -0.86 -2.20 -1.11; O 144: -0.08 -2.01 1.86; O 119: 2.08 0.19 1.83; O 143: 2.31 -1.62 -0.16; O 79: -2.38 0.26 1.51; Zn 42: -1.27 0.84 -2.64; O 131: 2.31 0.35 -2.04; O 89: 2.44 2.25 -0.08; In 28: 3.33 0.29 -0.05; O 132: -2.90 0.19 -1.88; Zn 66: -3.35 0.89 -0.15; In 12: 1.99 -2.09 1.94; O 125: -0.05 -0.49 -3.51; O 151: -0.25 1.34 3.28; In 9: 1.64 2.39 -2.14; Ga 32: -1.14 3.41 -0.59; O 158: -0.34 3.49 1.07; Zn 50: -3.01 -1.73 -1.64; O 113: -3.29 -2.10 0.36", "about_this_form": ["The film doesn't go back once this defect is undone, so its changes include a lasting rearrangement."], "O": "atom 117", "is": "the most changed O within 4 Å", "neighbours_(and_how_many_O_each_metal_has)": "Ga at 1.87 Å (4 O), Zn at 2.01 Å (4 O), In at 2.09 Å (5 O)", "from_the_defect_Å": 2.37, "in_the_perfect_film": "Ga at 1.83 Å (4 O), Zn at 1.96 Å (4 O), In at 2.04 Å (5 O)", "moved_from_there_Å": 0.59, "initial-state_shift_in_r²SCAN_eV": 0.45, "of_which_the_change_from_the_perfect_film_eV": 0.62, "absorption_in_the_perfect_film": {"cross-section_in_Mb_at_every_0.5_eV_from_528_eV": {"r²SCAN, whole hole": "0.00 0.00 0.00 0.00 0.00 0.01 0.04 0.09 0.21 0.38 0.55 0.66 0.66 0.62 0.67 0.71 0.84 1.10 1.31 1.27 1.13 0.96 0.66 0.45 0.38 0.38 0.39 0.39 0.40 0.39 0.36 0.36 0.37 0.35 0.31 0.30 0.31 0.31 0.30 0.31 0.35", "r²SCAN, half a hole": "0.00 0.00 0.00 0.00 0.01 0.03 0.07 0.14 0.24 0.36 0.51 0.58 0.55 0.55 0.60 0.65 0.78 1.05 1.32 1.47 1.55 1.35 0.93 0.67 0.58 0.56 0.54 0.54 0.52 0.49 0.46 0.46 0.44 0.39 0.37 0.37 0.36 0.33 0.34 0.37 0.39", "LAK, whole hole": "0.00 0.00 0.00 0.00 0.00 0.01 0.04 0.10 0.23 0.39 0.55 0.66 0.64 0.60 0.64 0.69 0.84 1.08 1.26 1.24 1.11 0.92 0.62 0.43 0.37 0.37 0.37 0.37 0.38 0.38 0.36 0.35 0.36 0.34 0.31 0.29 0.30 0.30 0.29 0.30 0.34"}, "peaks_in_eV_(and_Mb)": {"r²SCAN, whole hole": "533.7 (0.68), 537.1 (1.33)", "r²SCAN, half a hole": "538.0 (1.55)", "LAK, whole hole": "533.6 (0.67), 537.2 (1.28)"}, "edge_eV": {"r²SCAN, whole hole": 532.12, "r²SCAN, half a hole": 532.04, "LAK, whole hole": 532.06}, "mean_energy_eV": {"r²SCAN, whole hole": 538.59, "r²SCAN, half a hole": 538.94, "LAK, whole hole": 538.56}}, "absorption_with_the_defect": {"cross-section_in_Mb_at_every_0.5_eV_from_528_eV": {"r²SCAN, whole hole": "0.00 0.00 0.00 0.00 0.00 0.01 0.05 0.18 0.47 0.73 0.75 0.65 0.62 0.59 0.61 0.70 0.83 0.96 1.08 1.11 1.02 0.87 0.70 0.57 0.44 0.35 0.32 0.33 0.34 0.34 0.34 0.37 0.42 0.44 0.40 0.35 0.32 0.31 0.31 0.32 0.32", "r²SCAN, half a hole": "0.00 0.00 0.00 0.00 0.01 0.04 0.13 0.28 0.50 0.71 0.75 0.66 0.59 0.54 0.61 0.70 0.79 0.94 1.18 1.36 1.35 1.17 0.97 0.79 0.60 0.49 0.46 0.46 0.44 0.42 0.43 0.48 0.51 0.49 0.44 0.40 0.37 0.37 0.37 0.36 0.35", "LAK, whole hole": "0.00 0.00 0.00 0.00 0.00 0.02 0.06 0.24 0.54 0.73 0.68 0.59 0.58 0.56 0.58 0.70 0.83 0.94 1.04 1.06 0.98 0.85 0.68 0.56 0.44 0.34 0.31 0.32 0.33 0.34 0.34 0.37 0.42 0.43 0.40 0.34 0.31 0.30 0.30 0.31 0.31"}, "peaks_in_eV_(and_Mb)": {"r²SCAN, whole hole": "532.7 (0.77), 537.3 (1.11), 544.4 (0.44)", "r²SCAN, half a hole": "532.8 (0.76), 537.7 (1.38), 544.0 (0.51)", "LAK, whole hole": "532.6 (0.73), 537.3 (1.07), 544.4 (0.43)"}, "edge_eV": {"r²SCAN, whole hole": 531.64, "r²SCAN, half a hole": 531.42, "LAK, whole hole": 531.53}, "mean_energy_eV": {"r²SCAN, whole hole": 538.45, "r²SCAN, half a hole": 538.67, "LAK, whole hole": 538.42}}, "change_from_the_perfect_film_eV": {"edge": {"r²SCAN, whole hole": -0.47, "r²SCAN, half a hole": -0.62, "LAK, whole hole": -0.54}, "mean energy": {"r²SCAN, whole hole": -0.14, "r²SCAN, half a hole": -0.27, "LAK, whole hole": -0.14}}, "run_times": ["r²SCAN ground state, with core levels and field gradients, in VASP, 2 runs (161 to 162 atoms): 756 to 801 s each on 16 vCPUs (AMD EPYC).", "r²SCAN single point with a core hole, and its absorption at that density, in VASP, 2 runs (161 to 162 atoms): 1,767 to 2,355 s each on 16 vCPUs (AMD EPYC, Intel Xeon).", "r²SCAN single point with half a core hole, and its absorption at that density, in VASP, 2 runs (161 to 162 atoms): 1,432 to 2,793 s each on 16 vCPUs (AMD EPYC, Intel Xeon).", "LAK single point with a core hole, and its absorption at that density, in VASP, 2 runs (161 to 162 atoms): 1,321 to 2,713 s each on 16 vCPUs (AMD EPYC, Intel Xeon).", "LAK ground state, with core levels and field gradients, in VASP, 2 runs (161 to 162 atoms): 500 to 857 s each on 16 vCPUs (AMD EPYC)."]}